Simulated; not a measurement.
{"material": "amorphous SiO₂/largely crystalline HfO₂ with an oxide layer of 50% Dy and 50% Ga", "family": "dipole layers between amorphous silica and largely crystalline hafnia", "design": {"dopant": "Ga", "codopant": "Dy", "share": 50}, "added_cations_1e14_per_cm2": {"Dy": 3.63, "Ga": 3.63}, "method": "Learned potentials made this structure. NEP89 quenched the two films, and PET-MAD relaxed them, and then, with every mass set to 25 u, melted the middle of the stack at 5000 K, held it at 3200 K for 4.5 ps, cooled it to 1400 K in 9 ps and then to 100 K, and relaxed it. r²SCAN in our DFT code at 500 eV (PAW, Γ point, dipole correction) then relaxed it for up to 12 steps, towards 0.12 eV/Å. Atoms tagged 0 stayed where the potentials put them, and those tagged 2 moved as one body. The undoped stacks' and crystalline oxides' values were calculated beforehand in our DFT code, with the same PAW files. A threshold shift is the vacuum step of a blank, which is the same stack with a layer of HfO₂, less this stack's. The learned potential is poor for open 4f shells, so it melted Y in place of Dy, and only the DFT relaxation tells the two apart. There Dy is trivalent, with its 4f electrons held in the core, so their levels are left out of the gap.", "check_against_measurements": "This method missed its check: for six elements, differences between mean shifts were 0.32 V off, where 0.25 was allowed and predicting no change gives 0.44. That supports a large change's direction, and not its size. The other quantities are unchecked. Measured with Dy alone, in other stacks: about −0.25 V from a 1 nm cap, of which an unknown share reached the interface (Van Elshocht et al., Journal of Vacuum Science and Technology B 27, 209, 2009). No measured shift was compared for Ga.", "limits": "There is no silicon channel, gate metal or fixed charge, and the layer was put at the interface by hand. The potentials have no explicit long-range electrostatics. PET-MAD's energies favour large dipoles more than r²SCAN's do, so it probably exaggerates differences between layers. The slab's free faces can set its gap. The melt's height is fixed by an assumed volume for each oxide, which the added thickness mostly repeats.", "note": "This is one small glass. Its step scatters from glass to glass by 0.6 to 1.2 V, depending on the layer, so only the mean of many is a prediction. A state's shares are as our DFT code divides it among the atoms, and another division would give other shares.", "caution": "Some of these results are doubtful; see the notes after them.", "zero_of_the_shifts": "The blank only adds HfO₂ to HfO₂, which should shift nothing, yet its vacuum step lies 0.26 ± 0.05 V from that of the stack with no layer, for an unknown cause. So the zero of these shifts is unsure by about that much, and those from the blank were mostly more negative than the measured ones. This layer's mean shift is negative from the blank and positive from the stack with no layer, so the calculation doesn't show which way it moves a threshold.", "threshold_shift_of_all_cells_V": {"mean": -0.204, "standard_error": 0.069, "cells": 127, "mean_from_the_stack_with_no_layer": 0.061}, "r2SCAN": {"vacuum_step_hafnia_less_silica_eV": -0.445, "slab_gap_eV": 4.119, "highest_filled_state_shares": {"O": 0.94, "Si": 0.0, "Hf": 0.06, "Ga": 0.0, "Dy": 0.0}, "lowest_empty_state_shares": {"O": 0.55, "Si": 0.03, "Hf": 0.22, "Ga": 0.16, "Dy": 0.03}, "threshold_shift_V": -0.009, "largest_force_left_eV_per_angstrom": 0.08, "dopants": {"Dy": {"effective_coordination_number": 5.42, "oxygen_bond_angstrom": 2.265, "share_of_its_oxygens_on_Si": 0.5, "share_of_its_oxygens_on_Hf": 0.54}, "Ga": {"effective_coordination_number": 4.08, "oxygen_bond_angstrom": 1.867, "share_of_its_oxygens_on_Si": 0.67, "share_of_its_oxygens_on_Hf": 0.33}}, "Si_O_Si_bridges": 41, "oxygens_on_one_Si": 15, "O_O_bonds": 0}, "structure_from_the_learned_potentials": {"cell_angstrom": [10.5, 10.5, 29.0], "elements": "O O Si Si Si O O O Si O O Si O O Si O Si O Si Si O O O O O Si O Si O O O O Si O Si Si O O Si O O O O Si O O O O O O Si O O Si O O O O O O Si O Si O Si Si O O O Si Si O O O O O O O Hf O O Hf O Hf O Hf Hf O Hf O Hf Hf O O Hf O O O Hf O O O O O O Hf O O Hf O O Hf O O Hf O Hf O Hf O Hf Hf Hf O Hf O Hf O O O Hf O O O O O O O O O Hf O O Hf O Ga O Ga Dy Dy Ga O O O O O O O O Dy O O Dy Ga", "tags": "11100011100110011011101000011110000000100010011110101111001111101011100022111121112122111221121122212221122111211111211112212211121212112211111211111111111111111111", "positions_angstrom": [[5.157, 9.03, 10.605], [9.451, 0.834, 10.612], [0.629, 6.834, 10.984], [5.177, 0.056, 6.854], [10.236, 8.836, 7.239], [8.065, 0.122, 8.553], [1.999, 1.049, 12.521], [1.51, 10.328, 10.418], [6.294, 8.592, 15.755], [1.141, 4.42, 7.633], [4.697, 5.555, 5.673], [1.402, 9.962, 12.032], [7.005, 3.198, 12.226], [2.021, 5.082, 5.268], [1.091, 3.98, 6.067], [4.186, 7.4, 12.48], [3.758, 3.538, 13.399], [6.965, 6.523, 6.816], [9.082, 10.085, 9.684], [4.768, 4.872, 9.454], [1.15, 6.326, 9.526], [5.476, 10.496, 8.416], [7.952, 6.826, 9.181], [4.266, 1.364, 6.454], [8.49, 2.088, 6.824], [3.159, 6.142, 5.799], [2.283, 10.496, 5.483], [5.179, 0.037, 9.991], [1.268, 6.012, 12.25], [1.7, 2.417, 10.262], [4.904, 6.362, 10.094], [9.384, 10.019, 6.443], [2.674, 8.983, 5.997], [4.204, 9.258, 6.574], [2.622, 1.268, 6.467], [8.585, 3.684, 6.48], [8.774, 4.814, 7.66], [2.877, 6.382, 7.386], [2.265, 1.02, 9.639], [6.706, 0.15, 6.247], [2.934, 7.616, 5.115], [1.292, 8.655, 6.828], [10.482, 10.195, 12.944], [8.154, 0.487, 6.974], [1.854, 2.555, 5.888], [6.03, 9.74, 14.667], [3.181, 4.631, 9.261], [3.36, 2.804, 14.786], [5.269, 3.653, 10.39], [9.471, 7.399, 7.047], [5.762, 2.547, 11.443], [7.084, 4.106, 5.889], [8.349, 9.005, 10.648], [7.468, 2.964, 13.781], [6.247, 2.788, 14.861], [3.789, 0.844, 10.111], [10.009, 3.853, 5.634], [5.543, 4.683, 8.036], [2.367, 3.669, 12.549], [1.211, 8.274, 11.481], [8.133, 7.412, 10.67], [6.809, 7.179, 11.586], [1.526, 2.458, 11.872], [2.164, 1.002, 8.026], [5.22, 7.499, 11.233], [2.068, 5.464, 8.449], [9.514, 6.698, 11.209], [6.142, 1.082, 10.828], [4.629, 2.329, 12.636], [8.352, 6.4, 7.679], [6.032, 5.204, 6.563], [10.206, 9.215, 8.82], [9.491, 3.263, 22.241], [1.985, 10.123, 21.622], [7.811, 9.141, 20.22], [4.485, 4.912, 13.613], [6.556, 7.013, 15.13], [2.189, 6.838, 14.796], [3.427, 8.524, 22.07], [7.894, 4.34, 20.17], [10.46, 5.174, 20.102], [0.807, 10.413, 19.925], [10.069, 8.607, 23.885], [6.06, 3.507, 21.02], [2.015, 1.528, 23.547], [3.196, 1.487, 21.884], [1.032, 10.168, 14.932], [5.011, 5.48, 20.869], [6.123, 3.296, 16.894], [4.244, 3.305, 22.036], [8.802, 1.344, 22.036], [3.859, 8.522, 18.252], [0.375, 8.474, 19.573], [6.926, 4.679, 22.781], [6.159, 0.05, 20.97], [5.443, 3.645, 18.909], [9.882, 6.957, 22.0], [7.328, 7.67, 23.812], [6.053, 6.543, 22.86], [2.228, 1.619, 20.1], [9.996, 10.098, 21.745], [1.62, 3.479, 21.747], [2.096, 8.575, 23.7], [6.838, 2.076, 22.116], [2.624, 10.184, 18.513], [0.742, 6.85, 23.46], [1.839, 6.739, 21.762], [2.696, 6.767, 17.948], [6.576, 7.695, 19.854], [2.567, 4.894, 19.875], [2.008, 4.954, 23.77], [3.726, 1.367, 18.589], [10.056, 0.103, 18.266], [2.676, 0.465, 15.685], [8.893, 1.659, 18.588], [7.451, 8.87, 16.817], [8.835, 5.167, 22.002], [8.108, 6.893, 18.786], [1.049, 3.35, 19.707], [10.499, 2.784, 12.359], [1.362, 6.758, 19.579], [3.139, 5.1, 22.061], [0.627, 3.312, 23.441], [10.057, 3.34, 18.266], [8.498, 8.466, 22.407], [10.011, 1.346, 23.729], [1.762, 2.565, 16.006], [0.034, 6.417, 17.732], [4.844, 1.646, 16.965], [7.495, 10.26, 22.405], [4.25, 5.294, 18.742], [10.032, 5.137, 23.782], [8.314, 1.598, 13.714], [5.512, 8.315, 21.623], [7.527, 6.777, 21.42], [3.085, 7.988, 20.132], [4.057, 6.69, 23.122], [4.423, 10.448, 22.308], [7.661, 1.221, 20.022], [4.825, 1.545, 20.262], [8.928, 5.123, 18.556], [10.263, 1.728, 20.327], [0.394, 8.709, 16.127], [0.803, 10.196, 23.335], [2.313, 2.804, 17.97], [2.398, 7.429, 12.991], [5.254, 6.956, 18.527], [7.98, 5.808, 15.323], [0.044, 4.714, 13.648], [9.298, 8.556, 17.86], [0.698, 6.828, 15.98], [5.309, 9.523, 19.258], [4.725, 8.371, 16.366], [7.59, 2.083, 17.255], [8.292, 4.337, 14.141], [0.271, 1.406, 15.446], [1.032, 4.271, 15.444], [9.684, 6.388, 14.956], [2.26, 9.295, 13.357], [4.331, 6.302, 15.235], [7.666, 4.842, 16.895], [4.602, 4.819, 16.775], [4.699, 0.892, 14.842], [9.44, 1.173, 12.39]]}, "structure_after_r2SCAN": {"cell_angstrom": [10.5, 10.5, 29.0], "elements": "O O Si Si Si O O O Si O O Si O O Si O Si O Si Si O O O O O Si O Si O O O O Si O Si Si O O Si O O O O Si O O O O O O Si O O Si O O O O O O Si O Si O Si Si O O O Si Si O O O O O O O Hf O O Hf O Hf O Hf Hf O Hf O Hf Hf O O Hf O O O Hf O O O O O O Hf O O Hf O O Hf O O Hf O Hf O Hf O Hf Hf Hf O Hf O Hf O O O Hf O O O O O O O O O Hf O O Hf O Ga O Ga Dy Dy Ga O O O O O O O O Dy O O Dy Ga", "tags": "11100011100110011011101000011110000000100010011110101111001111101011100022111121112122111221121122212221122111211111211112212211121212112211111211111111111111111111", "positions_angstrom": [[5.346, 8.925, 10.57], [9.52, 0.849, 10.559], [0.793, 6.83, 10.972], [5.177, 0.056, 6.854], [10.236, 8.836, 7.239], [8.065, 0.122, 8.553], [2.292, 0.908, 12.508], [1.506, 10.326, 10.398], [6.933, 8.476, 15.513], [1.141, 4.42, 7.633], [4.697, 5.555, 5.673], [1.626, 9.85, 11.986], [7.226, 3.152, 12.02], [2.021, 5.082, 5.268], [1.091, 3.98, 6.067], [4.5, 7.325, 12.52], [4.068, 3.429, 13.404], [6.965, 6.523, 6.816], [9.105, 10.098, 9.672], [4.797, 4.821, 9.465], [1.15, 6.33, 9.473], [5.476, 10.496, 8.416], [8.055, 6.816, 9.201], [4.266, 1.364, 6.454], [8.49, 2.088, 6.824], [3.159, 6.142, 5.799], [2.283, 10.496, 5.483], [5.278, -0.062, 9.992], [1.511, 5.95, 12.153], [1.96, 2.384, 10.288], [5.046, 6.282, 10.117], [9.384, 10.019, 6.443], [2.674, 8.983, 5.997], [4.204, 9.258, 6.574], [2.622, 1.268, 6.467], [8.585, 3.684, 6.48], [8.774, 4.814, 7.66], [2.877, 6.382, 7.386], [2.358, 0.953, 9.629], [6.706, 0.15, 6.247], [2.934, 7.616, 5.115], [1.292, 8.655, 6.828], [10.742, 10.072, 12.911], [8.154, 0.487, 6.974], [1.854, 2.555, 5.888], [6.625, 9.67, 14.488], [3.197, 4.671, 9.286], [3.756, 2.726, 14.816], [5.282, 3.545, 10.338], [9.471, 7.399, 7.047], [5.929, 2.479, 11.352], [7.084, 4.106, 5.889], [8.407, 9.015, 10.656], [7.798, 2.945, 13.538], [6.634, 2.766, 14.664], [3.845, 0.64, 10.154], [10.009, 3.853, 5.634], [5.543, 4.683, 8.036], [2.622, 3.548, 12.618], [1.514, 8.214, 11.377], [8.297, 7.411, 10.679], [7.008, 7.089, 11.6], [1.817, 2.33, 11.896], [2.164, 1.002, 8.026], [5.449, 7.411, 11.224], [2.068, 5.464, 8.449], [9.692, 6.769, 11.239], [6.26, 1.001, 10.757], [4.882, 2.204, 12.606], [8.352, 6.4, 7.679], [6.032, 5.204, 6.563], [10.206, 9.215, 8.82], [10.377, 2.995, 21.982], [2.871, 9.856, 21.363], [8.682, 8.818, 19.906], [4.828, 4.793, 13.458], [7.085, 6.898, 14.861], [2.708, 6.644, 14.666], [4.314, 8.256, 21.811], [8.768, 4.004, 19.861], [11.277, 4.897, 19.85], [1.668, 10.163, 19.663], [10.956, 8.34, 23.626], [6.939, 3.234, 20.759], [2.902, 1.261, 23.288], [4.083, 1.22, 21.625], [1.491, 10.069, 14.884], [5.924, 5.258, 20.588], [6.858, 3.079, 16.682], [5.131, 3.038, 21.777], [9.688, 1.077, 21.777], [4.676, 8.306, 18.058], [1.236, 8.232, 19.328], [7.812, 4.412, 22.522], [7.037, -0.235, 20.699], [6.171, 3.356, 18.665], [10.768, 6.69, 21.74], [8.214, 7.403, 23.553], [6.939, 6.276, 22.601], [3.07, 1.379, 19.877], [10.882, 9.831, 21.486], [2.506, 3.212, 21.488], [2.983, 8.308, 23.441], [7.736, 1.817, 21.835], [3.468, 9.972, 18.302], [1.628, 6.582, 23.201], [2.725, 6.471, 21.503], [3.514, 6.528, 17.712], [7.371, 7.383, 19.614], [3.413, 4.674, 19.664], [2.894, 4.687, 23.511], [4.54, 1.19, 18.36], [10.856, -0.155, 18.045], [3.145, 0.37, 15.572], [9.736, 1.432, 18.314], [8.139, 8.624, 16.561], [9.722, 4.899, 21.742], [8.885, 6.557, 18.549], [1.902, 3.115, 19.49], [10.789, 2.628, 12.354], [2.175, 6.504, 19.345], [4.025, 4.832, 21.802], [1.514, 3.044, 23.182], [11.001, 3.067, 17.906], [9.384, 8.199, 22.148], [10.898, 1.079, 23.47], [2.123, 2.482, 16.011], [0.792, 6.181, 17.553], [5.636, 1.369, 16.728], [8.381, 9.993, 22.146], [5.057, 5.075, 18.488], [10.918, 4.87, 23.522], [8.556, 1.539, 13.563], [6.398, 8.047, 21.364], [8.411, 6.502, 21.167], [3.948, 7.712, 19.898], [4.944, 6.423, 22.863], [5.31, 10.18, 22.049], [8.527, 0.906, 19.74], [5.684, 1.255, 20.011], [9.745, 4.837, 18.242], [11.104, 1.498, 20.048], [0.962, 8.512, 15.99], [1.69, 9.929, 23.076], [3.161, 2.665, 17.8], [2.715, 7.304, 12.921], [6.081, 6.72, 18.226], [8.479, 5.718, 15.132], [0.457, 4.555, 13.548], [9.962, 8.325, 17.741], [1.244, 6.63, 15.792], [6.172, 9.23, 19.032], [5.37, 8.255, 16.141], [8.406, 1.964, 17.036], [8.683, 4.286, 13.864], [0.675, 1.274, 15.427], [1.454, 4.18, 15.367], [10.192, 6.268, 14.804], [2.545, 9.161, 13.266], [4.871, 6.174, 15.092], [8.382, 4.638, 16.655], [5.39, 4.642, 16.54], [5.179, 0.766, 14.678], [9.722, 1.029, 12.337]]}, "notes_on_the_results": {"known_limit": "Where our DFT code holds a lanthanide's 4f shell in the core, it uses pslibrary's PAW files with an added f projector. That projector was set by agreement with VASP, so a repeat in VASP isn't wholly independent. "}, "run_times": ["melt and quench of 2 cells with the learned potential PET-MAD, 64 runs (164 atoms): 2,379 to 7,115 s each on 4 vCPUs (AMD EPYC, Intel Xeon).", "r²SCAN relaxation in our DFT code, 128 runs (164 atoms): 133 to 1,207 s each on 16 vCPUs (AMD EPYC, Intel Xeon).", "HSE06 single point in our DFT code, 4 runs (164 atoms): 446 to 975 s each on 16 vCPUs (AMD EPYC, Intel Xeon)."]}